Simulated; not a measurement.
{"formula": "LiNiPO4", "space_group": "Pnma", "property": "relaxed structure and ground state", "method": {"name": "AM05", "program": "VASP 6.6.1", "in_general": "The crystal is relaxed with density functional theory in VASP, a plane-wave PAW code, using AM05, a GGA functional, with spin. DFT starts from a learned potential's guess (PET-MAD or PET-OMat) where that lies near the starting structure, and from the starting structure too where the guess goes far. A few collinear magnetic orders are tried wherever a moment survives, and the relaxation keeps the starting symmetry unless such an order lowers it. All this is at 0 K, for perfectly ordered crystals, without zero-point energy, spin–orbit coupling, a Hubbard U or long-range dispersion forces. VASP gives the energies, forces and stresses, and our own optimiser moves the atoms and the cell, with the stress corrected for the finite cutoff."}, "structure": {"cell": {"a": 9.977, "b": 5.844, "c": 4.678}, "sites": [["Li", "4a", 0, 0, 0], ["Ni", "4c", 0.2262, 0.25, 0.4898], ["P", "4c", 0.4047, 0.25, 0.923], ["O", "4c", 0.0491, 0.25, 0.699], ["O", "4c", 0.4015, 0.25, 0.2499], ["O", "8d", 0.1681, 0.5405, 0.2804]], "relaxed_in": "AM05", "starting_structure": "a measured one from the Crystallography Open Database", "before_relaxation": {"space_group": "Pnma", "cell": {"a": 10.032, "b": 5.854, "c": 4.677}, "sites": [["Li", "4a", 0, 0, 0], ["Ni", "4c", 0.2244, 0.25, 0.4825], ["P", "4c", 0.4057, 0.25, 0.9167], ["O", "4c", 0.0508, 0.25, 0.6978], ["O", "4c", 0.3992, 0.25, 0.2427], ["O", "8d", 0.1668, 0.5439, 0.2783]]}}, "values": {"volume_Å3_per_atom": 9.74, "density_g_per_cm3": 3.91, "band_gap_eV": 1.03, "least_direct_gap_eV": 1.09, "magnetic_order": "antiferromagnetic", "net_spin_moment_μB_per_formula_unit": 0.0, "largest_atomic_spin_moment_μB": 1.5}, "measured": ["Measured at an unlisted temperature: a = 10.032 Å, b = 5.854 Å and c = 4.677 Å (Abrahams and Easson, Acta Crystallographica C, 1993; COD 2001689). The relaxed volume is 0.7% smaller. In the measured cell, the relaxed fractional coordinates put every atom within 0.05 Å of its measured place."], "notes_on_the_results": {"notes": ["Relaxed LiNiPO₄: space group Pnma, 28 atoms in the primitive cell, 9.74 Å³ per atom, 3.91 g/cm³", "Neighbours: Li has 6 O (2 at 2.09, 2 at 2.11 and 2 at 2.14 Å) [LiO₆ octahedron, angles 72 to 108°]. Ni has 6 O at 2.02 to 2.11 Å [NiO₆ octahedron, angles 71 to 112°]. P has 4 O (1 at 1.53, 1 at 1.55 and 2 at 1.57 Å). O1 has 1 P at 1.55 Å, 1 Ni at 2.02 Å and 2 Li at 2.09 Å. O2 has 1 P at 1.53 Å, 1 Ni at 2.08 Å and 2 Li at 2.11 Å. O3 has 1 P at 1.57 Å, 2 Ni at 2.04 and 2.11 Å and 1 Li at 2.14 Å. The shortest Li–Li distance is 2.92 Å, Li–Ni 3.10 Å and Ni–Ni 3.77 Å.", "Elemental O couldn't be calculated in AM05, so there is no formation energy.", "Magnetism: antiferromagnetic, with no net moment. Spins are opposed in all of the Ni–Ni pairs at 3.77 Å and in none at 4.68 Å. The spins form alternating (010) layers, 2.9 Å apart. The moments within atomic spheres, whose radii are about 0.4 of each atom's shortest bond and so grow with it, are Ni ±1.50, O1 ±0.05, O2 ±0.04 μB.", "This is the lowest state found from 13 collinear starts. On the structure relaxed from parallel spins, rougher runs with fewer k-points give the states these energies in meV per Ni, by the share of Ni–Ni pairs that are opposed: this order (all at 3.77 Å, none at 4.67 Å and none at 5.47 Å), −34; half at 3.77 Å, none at 4.67 Å and none at 5.47 Å, −25; half at 3.77 Å, all at 4.67 Å and all at 5.47 Å, −24; half at 3.77 Å, all at 4.67 Å and half at 5.47 Å, −24; parallel, 0. With each relaxed and with the full k-points, this state lies 35 meV per Ni below parallel spins. The list leaves out further states, from −24 up.", "Band gap (AM05): 1.03 eV, indirect, from Γ to the zone-boundary point k = (0, 0.5, 0.5). The least direct gap is 1.09 eV, at the zone-boundary point k = (0, 0.5, 0.5). Here k is in the reciprocal axes of the conventional cell."]}, "run_times": {"this_calculation": ["The learned potential PET-OMat, first guess at the structure, which DFT may not use (28 atoms): 10 s on 4 vCPUs (AMD EPYC).", "VASP, AM05 single point, 18 runs: from 34 s (28 atoms, 36 k-points, light settings) to 9.9 min (56 atoms, 16 k-points, spin-polarised, light settings) on 32 vCPUs, summing to 70 min.", "The learned potential PET-OMat, finite-difference Hessian to precondition DFT's relaxation, 2 runs (28 atoms): 11 to 13 s each on 4 vCPUs (AMD EPYC).", "VASP, AM05 relaxation, 2 runs (28 atoms, spin-polarised): 5.0 min (16 k-points, 3 steps) and 8.7 min (36 k-points, 4 steps) on 32 vCPUs (AMD EPYC).", "VASP, AM05 single point with band energies (28 atoms, 105 k-points, bands at 125 k-points, spin-polarised): 15 min on 32 vCPUs (AMD EPYC).", "Together these used 53 vCPU-hours."]}}